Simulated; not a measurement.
{"formula": "ScMg2Cu9", "space_group": "R-3m", "property": "orbital make-up of the electronic states", "method": {"name": "r²SCAN, with Löwdin's projections of the states", "program": "our DFT code", "known_error": "In our tests on 61 crystals, our DFT code and VASP agreed within 0.05 eV on a centre and 1 point on a share nine times in ten, but another choice of orbitals often changes a share by 10 to 60% of itself, and typically moves a centre by 0.1 eV, or by 0.3 for an early metal's d and 0.7 for a metal's p."}, "notes": ["Our DFT code projects the states on free atoms' orbitals, made orthogonal by Löwdin's method, and our own script averages over energy, so counts and shares are approximate.", "A shell's centre is the mean energy of the middle 80% of its filled states, over all its element's atoms, and its marks are the means around their 10% and 90% points. Its count includes its share of the bonds, so a formally empty shell has one too.", "Energies are from the Fermi level, and states are counted down to −12 eV, or −17 for Sc 3d. A shell may have gaps between its marks, so its centre is a mean and needn't be a level. Weight in a distant band can pull a mark far out, and the centre too.", "Densities of states are of both spins, and are converged to about 5%, except beside narrow peaks and in dips. Those at the Fermi level are averaged over about 0.1 eV, so beside a steep edge they take in its tail.", "The d shell of Sc is wide enough to take in part of the neighbours' states, so its weight in the filled states and at the Fermi level can be too high."], "caution": "Some of these results are doubtful; see the notes after them.", "values": {"filled_shells": {"Sc 3d": {"electrons_per_atom": 1.9, "centre_eV": -2.26, "lower_mark_eV": -5.2, "upper_mark_eV": -0.2}, "Cu 3d": {"electrons_per_atom": 9.8, "centre_eV": -3.24, "lower_mark_eV": -4.5, "upper_mark_eV": -2.1}}, "states_at_the_fermi_level_per_eV_per_atom": 0.45, "mean_states_per_eV_per_atom_in_ranges_from_the_fermi_level": {"−1.5 to 0 eV": 0.37, "−0.3 to 0 eV": 0.42, "0 to 0.3 eV": 0.49, "0 to 1.5 eV": 0.42}, "shares_at_the_fermi_level_percent": {"Sc 3d": 22, "Cu 3d": 18, "the rest": 60}, "states_at_the_fermi_level_per_eV_per_atom_of_its_element": {"Sc 3d": 1.2, "Cu 3d": 0.11}}, "structure": {"cell": {"a": 4.89, "c": 24.001}, "sites": [["Sc", "3a", 0, 0, 0], ["Mg", "6c", 0, 0, 0.1436], ["Cu", "3b", 0, 0, 0.5], ["Cu", "6c", 0, 0, 0.3332], ["Cu", "18h", 0.1656, 0.8344, 0.2495]], "relaxed_in": "r²SCAN", "starting_structure": "a calculated one, made by putting other elements into a structure from the Materials Project or the Crystallography Open Database and relaxing it with the learned potential PET-OMat"}, "ground_state": {"method": "r²SCAN", "program": "our DFT code", "energy_above_hull_meV_per_atom": 11, "magnetic_order": "none"}, "notes_on_the_results": {"notes": ["Within 1.5 eV of the Fermi level the density of states, per eV and atom and averaged over about 0.1 eV, is highest (0.52) at +0.40 eV. Within 1.5 eV of the Fermi level it is lowest (0.30) at +1.10 eV.", "The rest of the states lies in shells that aren't named, such as most elements' outer s, or in no orbital, as between the atoms. At the Fermi level it is so large that the named shells are a poor description. Most metals' empty p shells aren't projected on, so their neighbours' counts and shares take in part of that weight."]}, "run_times": {"this_property": ["Our DFT code, r²SCAN single point with density of states (12 atoms, 9×9×9 k-mesh, 16×16×16 k-mesh for the density of states): 43 s on 16 vCPUs (AMD EPYC)."]}}